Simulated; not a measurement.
{"formula": "C20H10Cl2N2O2", "space_group": "P-1", "property": "band gap", "method": {"name": "HSE06, without phonons or spin–orbit coupling, but for the values that name the coupling", "program": "dft", "known_error": ""}, "notes": ["Coordinates of k are in the reciprocal axes of the conventional cell."], "structure": {"cell": {"a": 3.719, "b": 6.311, "c": 15.644, "alpha": 94.48, "beta": 90.81, "gamma": 99.06}, "sites": [["C", "2i", 0.0322, 0.3788, 0.0703], ["C", "2i", 0.0686, 0.2527, 0.1435], ["C", "2i", 0.1576, 0.7167, 0.0036], ["C", "2i", 0.1942, 0.599, 0.0738], ["C", "2i", 0.302, 0.4205, 0.643], ["C", "2i", 0.2882, 0.3639, 0.2157], ["C", "2i", 0.3608, 0.31, 0.7128], ["C", "2i", 0.3536, 0.2533, 0.2873], ["C", "2i", 0.4432, 0.6407, 0.644], ["C", "2i", 0.4379, 0.5839, 0.215], ["H", "2i", 0.146, 0.3399, 0.5876], ["H", "2i", 0.2519, 0.1405, 0.7137], ["H", "2i", 0.2426, 0.0841, 0.2865], ["H", "2i", 0.2725, 0.8857, 0.0061], ["H", "2i", 0.5214, 0.8471, 0.1444], ["O", "2i", 0.0781, 0.9388, 0.8564], ["N", "2i", 0.3853, 0.6936, 0.1458], ["Cl", "2i", 0.3554, 0.7811, 0.5569]], "relaxed_in": "r²SCAN+rVV10", "starting_structure": "a measured one from the Crystallography Open Database"}, "values": {"band_gap_eV": 1.95, "gap_type": "indirect", "valence_top_at": "zone-boundary point k = (0.5, 0, 0)", "conduction_bottom_at": "zone-boundary point k = (0, 0.5, 0)", "least_direct_gap_eV": 2.02, "least_direct_gap_at": "zone-boundary point k = (0, 0.5, 0)", "band_gap_with_spin_orbit_eV": 1.95}, "ground_state": {"method": "r²SCAN+rVV10", "program": "dft", "energy_above_hull_meV_per_atom": 247, "band_gap_eV": 1.41, "magnetic_order": "none"}, "notes_on_the_results": {"notes": ["Spin–orbit coupling doesn't change the gap in r²SCAN on this structure, and so is taken not to change HSE06's."]}, "run_times": {"this_property": ["HSE06 single point with band energies (36 atoms, 56 k-points, bands at 4 k-points): 35 s on 32 vCPUs (Intel Xeon).", "r²SCAN single point, 2 runs (36 atoms): 10 s (30 k-points) and 22 s (120 k-points) on 16 vCPUs (Intel Xeon).", "r²SCAN single point with band energies, 2 runs (36 atoms, 30 k-points): 11 s (bands at 21 k-points) and 14 s (bands at 85 k-points) on 16 vCPUs (Intel Xeon).", "r²SCAN+SOC single point with band energies (36 atoms, 30 k-points, with a search for the band edges over many further k-points): 25 s on 16 vCPUs (Intel Xeon).", "Together these used 41 vCPU-minutes.", "Of these, the runs added for a study of the band edges with spin–orbit coupling (methods run: r²SCAN, r²SCAN+SOC) used 22 vCPU-minutes.", "A calculation may also rest on runs that weren't added for it."]}}